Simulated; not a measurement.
{"formula": "GeS2", "space_group": "Fdd2", "property": "Raman spectrum", "method": {"name": "harmonic modes at Γ, from force constants by displacements in r²SCAN+rVV10, and Born charges and Raman tensors by perturbation theory in r²SCAN, with Placzek's formula for a powder's areas at 532 nm and 300 K, off resonance", "program": "The DFT code, with our own scripts for the modes, their symmetries and their areas", "known_error": "In our tests on 40 insulators, half of 110 measured Raman lines were met within 1.4%, and nine in ten within 7%; the line of largest area was the one that is measured strongest in 8 of 10 crystals (whose spectra we took from memory), and no efficiency was set against a measured one."}, "notes": ["Strongest means of largest area. Widths aren't calculated, and a narrow line may stand taller.", "Only a few kinds of bond are examined in naming a mode's motion, so it may also stretch others.", "The remaining notes are on the crystal's structure and ground state.", "The gap in r²SCAN+rVV10 is typically 20 to 30% too narrow, by our tests."], "caution": "Some of these results are doubtful; see the notes after them.", "structure": {"cell": {"a": 11.761, "b": 22.524, "c": 6.886}, "sites": [["Ge", "8a", 0, 0, 0], ["Ge", "16b", 0.1242, 0.1124, 0.2664], ["S", "16b", 0.0498, 0.4258, 0.3033], ["S", "16b", 0.0596, 0.3716, 0.8174], ["S", "16b", 0.0908, 0.2712, 0.4115]], "relaxed_in": "r²SCAN+rVV10", "starting_structure": "a calculated one from the Materials Project"}, "values": {"lines_allowed_by_symmetry": 51, "strongest_line_cm-1": 339, "strongest_line_percent_of_area": 48, "strongest_line_efficiency_1e-9_per_cm_per_sr": 1800, "total_efficiency_1e-9_per_cm_per_sr": 3700, "lines": [{"frequency_cm-1": 37, "symmetry": "B1", "area_percent_of_strongest": null, "kinetic_energy_and_motion": "S 65%, Ge 35%"}, {"frequency_cm-1": 48, "symmetry": "A2", "area_percent_of_strongest": null, "kinetic_energy_and_motion": "S 70%, Ge 30%"}, {"frequency_cm-1": 49, "symmetry": "A1", "area_percent_of_strongest": null, "kinetic_energy_and_motion": "S 52%, Ge 48%"}, {"frequency_cm-1": 53, "symmetry": "B2", "area_percent_of_strongest": 4, "kinetic_energy_and_motion": "S 86%"}, {"frequency_cm-1": 74, "symmetry": "B2", "area_percent_of_strongest": "<1", "kinetic_energy_and_motion": "S 61%, Ge 39%"}, {"frequency_cm-1": 95, "symmetry": "B1", "area_percent_of_strongest": "<1", "kinetic_energy_and_motion": "S 73%, Ge 27%"}, {"frequency_cm-1": 100, "symmetry": "B1", "area_percent_of_strongest": 4, "kinetic_energy_and_motion": "Ge 60%, S 40%"}, {"frequency_cm-1": 100, "symmetry": "A1", "area_percent_of_strongest": 2, "kinetic_energy_and_motion": "S 76%, Ge 24%"}, {"frequency_cm-1": 100, "symmetry": "B2", "area_percent_of_strongest": 1, "kinetic_energy_and_motion": "Ge 59%, S 41%"}, {"frequency_cm-1": 100, "symmetry": "A2", "area_percent_of_strongest": "<1", "kinetic_energy_and_motion": "S 71%, Ge 29%"}, {"frequency_cm-1": 104, "symmetry": "A1", "area_percent_of_strongest": 11, "kinetic_energy_and_motion": "S 54%, Ge 46%"}, {"frequency_cm-1": 104, "symmetry": "A2", "area_percent_of_strongest": "<1", "kinetic_energy_and_motion": "S 64%, Ge 36%"}, {"frequency_cm-1": 118, "symmetry": "B1", "area_percent_of_strongest": 1, "kinetic_energy_and_motion": "S 82%, Ge 18%"}, {"frequency_cm-1": 119, "symmetry": "A2", "area_percent_of_strongest": "<1", "kinetic_energy_and_motion": "Ge 55%, S 45%"}, {"frequency_cm-1": 129, "symmetry": "A1", "area_percent_of_strongest": 11, "kinetic_energy_and_motion": "S 60%, Ge 40%"}, {"frequency_cm-1": 133, "symmetry": "A2", "area_percent_of_strongest": "<1", "kinetic_energy_and_motion": "S 57%, Ge 43%"}, {"frequency_cm-1": 133, "symmetry": "B2", "area_percent_of_strongest": 2, "kinetic_energy_and_motion": "S 80%, Ge 20%"}, {"frequency_cm-1": 137, "symmetry": "B1", "area_percent_of_strongest": 8, "kinetic_energy_and_motion": "S 63%, Ge 37%"}, {"frequency_cm-1": 145, "symmetry": "B2", "area_percent_of_strongest": 4, "kinetic_energy_and_motion": "S 59%, Ge 41%"}, {"frequency_cm-1": 145, "symmetry": "A1", "area_percent_of_strongest": 3, "kinetic_energy_and_motion": "S 90%"}, {"frequency_cm-1": 163, "symmetry": "B1", "area_percent_of_strongest": "<1", "kinetic_energy_and_motion": "Ge 59%, S 41%"}, {"frequency_cm-1": 174, "symmetry": "A1", "area_percent_of_strongest": 3, "kinetic_energy_and_motion": "Ge 50%, S 50%"}, {"frequency_cm-1": 180, "symmetry": "B1", "area_percent_of_strongest": 3, "kinetic_energy_and_motion": "S 57%, Ge 43%"}, {"frequency_cm-1": 180, "symmetry": "A2", "area_percent_of_strongest": "<1", "kinetic_energy_and_motion": "S 79%, Ge 21%"}, {"frequency_cm-1": 183, "symmetry": "B2", "area_percent_of_strongest": "<1", "kinetic_energy_and_motion": "S 52%, Ge 48%"}, {"frequency_cm-1": 203, "symmetry": "A2", "area_percent_of_strongest": 1, "kinetic_energy_and_motion": "Ge 55%, S 45%"}, {"frequency_cm-1": 230, "symmetry": "B2", "area_percent_of_strongest": "<1", "kinetic_energy_and_motion": "Ge 68%, S 32%"}, {"frequency_cm-1": 339, "symmetry": "A1", "area_percent_of_strongest": 100, "kinetic_energy_and_motion": "S 96%; stretches Ge–S"}, {"frequency_cm-1": 345, "symmetry": "B1", "area_percent_of_strongest": 2, "kinetic_energy_and_motion": "S 87%; stretches Ge–S"}, {"frequency_cm-1": 346, "symmetry": "A2", "area_percent_of_strongest": "<1", "kinetic_energy_and_motion": "S 97%; stretches Ge–S"}, {"frequency_cm-1": 348, "symmetry": "B2", "area_percent_of_strongest": 2, "kinetic_energy_and_motion": "S 83%, Ge 17%; stretches Ge–S"}, {"frequency_cm-1": 361, "symmetry": "A1", "area_percent_of_strongest": 6, "kinetic_energy_and_motion": "S 73%, Ge 27%; stretches Ge–S"}, {"frequency_cm-1": 366, "symmetry": "B2", "area_percent_of_strongest": 2, "kinetic_energy_and_motion": "S 73%, Ge 27%; stretches Ge–S"}, {"frequency_cm-1": 368, "symmetry": "A1", "area_percent_of_strongest": 10, "kinetic_energy_and_motion": "S 98%; stretches Ge–S"}, {"frequency_cm-1": 370, "symmetry": "B1", "area_percent_of_strongest": 3, "kinetic_energy_and_motion": "S 77%, Ge 23%; stretches Ge–S"}, {"frequency_cm-1": 370, "symmetry": "A2", "area_percent_of_strongest": "<1", "kinetic_energy_and_motion": "S 88%; stretches Ge–S"}, {"frequency_cm-1": 373, "symmetry": "A1", "area_percent_of_strongest": 4, "kinetic_energy_and_motion": "S 77%, Ge 23%; stretches Ge–S"}, {"frequency_cm-1": 376, "symmetry": "B1", "area_percent_of_strongest": "<1", "kinetic_energy_and_motion": "S 77%, Ge 23%; stretches Ge–S"}, {"frequency_cm-1": 376, "symmetry": "A2", "area_percent_of_strongest": "<1", "kinetic_energy_and_motion": "S 68%, Ge 32%; stretches Ge–S"}, {"frequency_cm-1": 377, "symmetry": "B2", "area_percent_of_strongest": "<1", "kinetic_energy_and_motion": "S 69%, Ge 31%; stretches Ge–S"}, {"frequency_cm-1": 388, "symmetry": "B2", "area_percent_of_strongest": 1, "kinetic_energy_and_motion": "S 71%, Ge 29%; stretches Ge–S"}, {"frequency_cm-1": 389, "symmetry": "A2", "area_percent_of_strongest": "<1", "kinetic_energy_and_motion": "S 79%, Ge 21%; stretches Ge–S"}, {"frequency_cm-1": 398, "symmetry": "B1", "area_percent_of_strongest": "<1", "kinetic_energy_and_motion": "S 62%, Ge 38%; stretches Ge–S"}, {"frequency_cm-1": 403, "symmetry": "B2", "area_percent_of_strongest": 1, "kinetic_energy_and_motion": "S 77%, Ge 23%; stretches Ge–S"}, {"frequency_cm-1": 404, "symmetry": "B1", "area_percent_of_strongest": 1, "kinetic_energy_and_motion": "S 71%, Ge 29%; stretches Ge–S"}, {"frequency_cm-1": 408, "symmetry": "A1", "area_percent_of_strongest": 6, "kinetic_energy_and_motion": "S 71%, Ge 29%; stretches Ge–S"}, {"frequency_cm-1": 413, "symmetry": "A2", "area_percent_of_strongest": "<1", "kinetic_energy_and_motion": "S 70%, Ge 30%; stretches Ge–S"}, {"frequency_cm-1": 421, "symmetry": "A2", "area_percent_of_strongest": "<1", "kinetic_energy_and_motion": "S 67%, Ge 33%; stretches Ge–S"}, {"frequency_cm-1": 423, "symmetry": "B2", "area_percent_of_strongest": "<1", "kinetic_energy_and_motion": "S 68%, Ge 32%; stretches Ge–S"}, {"frequency_cm-1": 433, "symmetry": "A1", "area_percent_of_strongest": 3, "kinetic_energy_and_motion": "S 58%, Ge 42%; stretches Ge–S"}, {"frequency_cm-1": 434, "symmetry": "B1", "area_percent_of_strongest": 1, "kinetic_energy_and_motion": "S 59%, Ge 41%; stretches Ge–S"}], "optical_modes_by_where_symmetry_allows_them": {"Raman": "13A2", "Raman and infrared": "12A1 + 13B1 + 13B2"}, "mean_electronic_permittivity": 4.84}, "ground_state": {"method": "r²SCAN+rVV10", "program": "dft", "energy_above_hull_meV_per_atom": 6, "magnetic_order": "none"}, "notes_on_the_results": {"notes": ["Its lines under 50 cm⁻¹ aren't counted among the strongest, in the shares or in the efficiencies. They lie close to the laser's own line, and their areas go nearly as the inverse square of an unsure frequency. As calculated, and in percent of the strongest line above 50 cm⁻¹, those areas are 4 at 37, under 1 at 48 and 9 at 49 cm⁻¹.", "In the vibration at 339 cm⁻¹, with the largest move of an atom taken as 0.1 Å, the first-order changes of length include −0.01 to +0.09 Å for Ge–S (2.22 to 2.23 Å long).", "For the three strongest lines above 50 cm⁻¹, the sites with at least 15% of the kinetic energy are: S3 (53%), S1 (27%) and S2 (15%) in the A1 line at 339 cm⁻¹; S2 (41%) and Ge2 (33%) in the A1 line at 129 cm⁻¹; Ge2 (28%), S3 (25%), Ge1 (18%) and S2 (16%) in the A1 line at 104 cm⁻¹. An element's sites are numbered in the structure's order.", "With a least direct gap of only 2.83 eV in r²SCAN+rVV10, the Raman strengths are rough, and in our test a gap of 1.2 eV gave ZnO the wrong strongest line. They grow fast as a gap narrows, so any error in the gap shows in them, and a laser of 2.33 eV that is near the real gap, or above it, gives other strengths, by resonance.", "Polar modes are given at their transverse frequencies, with only the Raman area that is scattered within about 15 cm⁻¹ of those. Their longitudinal and oblique waves scatter at other frequencies, up to 442 cm⁻¹, and are left out of the lines, the total and the shares.", "A separate calculation of its harmonic spectrum, by frozen waves, found no imaginary mode at its own wavevectors.", "The remaining notes are on the crystal's structure and ground state.", "The crystal lies 6 meV per atom above another structure of this formula, a measured one (COD 1528803) in space group I-42d."]}, "run_times": {"this_property": ["r²SCAN+rVV10 finite-difference Γ-point phonons with their ground state (18 atoms, 32 k-points): 2.2 min on 16 vCPUs (AMD EPYC).", "r²SCAN DFPT permittivity and Born charges with their ground state (18 atoms, 32 k-points, further k-points of its own for the field's response): 17 s on 16 vCPUs (AMD EPYC).", "r²SCAN DFPT Raman tensors and χ⁽²⁾ with their ground state (18 atoms, 20 k-points, 96-point k-mesh for the density and further k-points of its own for the field's response): 3.5 min on 16 vCPUs (AMD EPYC).", "Together these used 96 vCPU-minutes."]}}